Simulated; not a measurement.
{"formula": "CsNaTiF6", "space_group": "Pbcm", "property": "infrared spectrum", "method": {"name": "r²SCAN, from the harmonic vibrations at Γ and the Born charges", "program": "dft", "known_error": "In our tests of r²SCAN on 200 measured infrared and Raman lines of 41 crystals, half of the frequencies were within 1.6% and nine in ten within 7%, soft ones worst, but no intensity was compared with a measurement."}, "notes": ["By symmetry, the optical modes are 16Ag + 17B1g + 11B2g + 10B3g, seen in Raman spectra alone; 10B1u + 16B2u + 15B3u, seen in infrared spectra alone; and 10Au, seen in neither.", "Only a few kinds of bond are examined in naming a mode's motion, so it may also stretch others.", "The lines are at their harmonic, transverse frequencies. Stability away from Γ wasn't calculated. Intensities are areas, averaged over directions and for a mole of the formula as it's written. A relative one has the largest as 100, and is null where symmetry forbids the line. Brackets give the direction of the field that is absorbed. Only the main shares of the kinetic energy are given.", "The remaining notes are on the crystal's structure and ground state.", "The gap of a halide in r²SCAN is typically 25 to 35% too narrow, by our tests."], "caution": "Some of these results are doubtful; see the notes after them.", "structure": {"cell": {"a": 6.591, "b": 10.915, "c": 8.315}, "sites": [["Cs", "4c", 0.1675, 0.25, 0], ["Na", "4d", 0.2964, 0.5697, 0.25], ["Ti", "4d", 0.273, 0.9233, 0.25], ["F", "4d", -0.002, 0.4751, 0.25], ["F", "4d", 0.182, 0.7606, 0.25], ["F", "4d", 0.3601, 0.0882, 0.25], ["F", "4d", 0.4522, 0.3771, 0.25], ["F", "8e", 0.2697, 0.5751, 0.5258]], "relaxed_in": "r²SCAN", "starting_structure": "a calculated one from the Materials Cloud three-dimensional crystals database, as copied in the data set Massive Atomic Diversity"}, "values": {"infrared_active_lines": 41, "strongest_line_cm-1": 549, "its_intensity_km_per_mol": 714, "total_intensity_km_per_mol": 2820, "highest_polar_longitudinal_frequency_cm-1": 667, "lines": [{"frequency_cm-1": 20, "symmetry": "B3g", "relative_intensity": null, "raman_active": true, "kinetic_energy": "Cs 52%, F 48%"}, {"frequency_cm-1": 22, "symmetry": "B2g", "relative_intensity": null, "raman_active": true, "kinetic_energy": "Cs 59%, F 41%"}, {"frequency_cm-1": 27, "symmetry": "B1u (∥ c)", "relative_intensity": 0, "raman_active": false, "kinetic_energy": "Cs 85%, F 15%"}, {"frequency_cm-1": 31, "symmetry": "B2u (∥ b)", "relative_intensity": 2, "raman_active": false, "kinetic_energy": "F 57%, Cs 20%, Ti 17%", "motion": "shifts TiF₆ groups"}, {"frequency_cm-1": 38, "symmetry": "Au", "relative_intensity": null, "raman_active": false, "kinetic_energy": "Cs 72%, F 21%"}, {"frequency_cm-1": 39, "symmetry": "B2g", "relative_intensity": null, "raman_active": true, "kinetic_energy": "F 58%, Cs 41%", "motion": "turns TiF₆ groups"}, {"frequency_cm-1": 39, "symmetry": "B3g", "relative_intensity": null, "raman_active": true, "kinetic_energy": "F 87%", "motion": "turns TiF₆ groups"}, {"frequency_cm-1": 47, "symmetry": "Ag", "relative_intensity": null, "raman_active": true, "kinetic_energy": "Cs 76%"}, {"frequency_cm-1": 49, "symmetry": "B2g", "relative_intensity": null, "raman_active": true, "kinetic_energy": "Cs 71%, F 25%"}, {"frequency_cm-1": 53, "symmetry": "B1g", "relative_intensity": null, "raman_active": true, "kinetic_energy": "Cs 86%"}, {"frequency_cm-1": 54, "symmetry": "Ag", "relative_intensity": null, "raman_active": true, "kinetic_energy": "F 57%, Cs 20%, Ti 15%", "motion": "shifts TiF₆ groups"}, {"frequency_cm-1": 58, "symmetry": "B2u (∥ b)", "relative_intensity": 3, "raman_active": false, "kinetic_energy": "F 41%, Cs 41%"}, {"frequency_cm-1": 62, "symmetry": "Au", "relative_intensity": null, "raman_active": false, "kinetic_energy": "F 99%", "motion": "turns TiF₆ groups"}, {"frequency_cm-1": 62, "symmetry": "B1g", "relative_intensity": null, "raman_active": true, "kinetic_energy": "Cs 71%, F 24%"}, {"frequency_cm-1": 66, "symmetry": "Au", "relative_intensity": null, "raman_active": false, "kinetic_energy": "F 46%, Cs 23%, Ti 19%", "motion": "shifts TiF₆ groups"}, {"frequency_cm-1": 67, "symmetry": "B3u (∥ a)", "relative_intensity": 5, "raman_active": false, "kinetic_energy": "Cs 53%, F 36%"}, {"frequency_cm-1": 69, "symmetry": "B1u (∥ c)", "relative_intensity": 1, "raman_active": false, "kinetic_energy": "F 57%, Cs 33%"}, {"frequency_cm-1": 73, "symmetry": "B1g", "relative_intensity": null, "raman_active": true, "kinetic_energy": "F 54%, Ti 24%, Cs 16%", "motion": "shifts TiF₆ groups"}, {"frequency_cm-1": 77, "symmetry": "B3g", "relative_intensity": null, "raman_active": true, "kinetic_energy": "F 63%, Cs 35%", "motion": "turns TiF₆ groups"}, {"frequency_cm-1": 78, "symmetry": "B1u (∥ c)", "relative_intensity": 0, "raman_active": false, "kinetic_energy": "F 70%, Cs 25%", "motion": "turns TiF₆ groups"}, {"frequency_cm-1": 79, "symmetry": "B2g", "relative_intensity": null, "raman_active": true, "kinetic_energy": "F 51%, Ti 27%", "motion": "shifts TiF₆ groups"}, {"frequency_cm-1": 81, "symmetry": "Au", "relative_intensity": null, "raman_active": false, "kinetic_energy": "F 93%", "motion": "turns TiF₆ groups"}, {"frequency_cm-1": 83, "symmetry": "B1g", "relative_intensity": null, "raman_active": true, "kinetic_energy": "F 71%, Ti 22%", "motion": "shifts TiF₆ groups"}, {"frequency_cm-1": 84, "symmetry": "Ag", "relative_intensity": null, "raman_active": true, "kinetic_energy": "F 62%, Ti 29%", "motion": "shifts TiF₆ groups"}, {"frequency_cm-1": 86, "symmetry": "B2u (∥ b)", "relative_intensity": 0, "raman_active": false, "kinetic_energy": "Cs 92%"}, {"frequency_cm-1": 92, "symmetry": "B3u (∥ a)", "relative_intensity": 0, "raman_active": false, "kinetic_energy": "F 83%"}, {"frequency_cm-1": 93, "symmetry": "B3g", "relative_intensity": null, "raman_active": true, "kinetic_energy": "F 49%, Ti 34%, Na 17%", "motion": "shifts TiF₆ groups"}, {"frequency_cm-1": 97, "symmetry": "B2g", "relative_intensity": null, "raman_active": true, "kinetic_energy": "F 81%, Cs 19%", "motion": "turns TiF₆ groups"}, {"frequency_cm-1": 97, "symmetry": "B1u (∥ c)", "relative_intensity": 0, "raman_active": false, "kinetic_energy": "F 84%", "motion": "turns TiF₆ groups"}, {"frequency_cm-1": 107, "symmetry": "B3u (∥ a)", "relative_intensity": 0, "raman_active": false, "kinetic_energy": "F 77%, Ti 20%", "motion": "shifts TiF₆ groups"}, {"frequency_cm-1": 108, "symmetry": "B2u (∥ b)", "relative_intensity": 1, "raman_active": false, "kinetic_energy": "F 95%", "motion": "turns TiF₆ groups"}, {"frequency_cm-1": 108, "symmetry": "Ag", "relative_intensity": null, "raman_active": true, "kinetic_energy": "F 89%"}, {"frequency_cm-1": 116, "symmetry": "B1g", "relative_intensity": null, "raman_active": true, "kinetic_energy": "F 74%, Cs 23%"}, {"frequency_cm-1": 143, "symmetry": "Ag", "relative_intensity": null, "raman_active": true, "kinetic_energy": "F 87%", "motion": "bends TiF₆ groups"}, {"frequency_cm-1": 143, "symmetry": "B1g", "relative_intensity": null, "raman_active": true, "kinetic_energy": "F 81%", "motion": "bends TiF₆ groups"}, {"frequency_cm-1": 154, "symmetry": "B3u (∥ a)", "relative_intensity": 0, "raman_active": false, "kinetic_energy": "F 88%", "motion": "bends TiF₆ groups"}, {"frequency_cm-1": 155, "symmetry": "B1g", "relative_intensity": null, "raman_active": true, "kinetic_energy": "F 86%", "motion": "bends TiF₆ groups"}, {"frequency_cm-1": 156, "symmetry": "B2u (∥ b)", "relative_intensity": 0, "raman_active": false, "kinetic_energy": "F 95%", "motion": "bends TiF₆ groups"}, {"frequency_cm-1": 164, "symmetry": "B3u (∥ a)", "relative_intensity": 2, "raman_active": false, "kinetic_energy": "F 85%", "motion": "bends TiF₆ groups"}, {"frequency_cm-1": 167, "symmetry": "B2g", "relative_intensity": null, "raman_active": true, "kinetic_energy": "F 73%, Na 27%", "motion": "bends TiF₆ groups"}, {"frequency_cm-1": 167, "symmetry": "B3g", "relative_intensity": null, "raman_active": true, "kinetic_energy": "F 71%, Na 29%", "motion": "bends TiF₆ groups"}, {"frequency_cm-1": 168, "symmetry": "Ag", "relative_intensity": null, "raman_active": true, "kinetic_energy": "F 91%", "motion": "bends TiF₆ groups"}, {"frequency_cm-1": 168, "symmetry": "B2u (∥ b)", "relative_intensity": 0, "raman_active": false, "kinetic_energy": "F 84%", "motion": "bends TiF₆ groups"}, {"frequency_cm-1": 170, "symmetry": "B1u (∥ c)", "relative_intensity": 0, "raman_active": false, "kinetic_energy": "F 96%", "motion": "bends TiF₆ groups"}, {"frequency_cm-1": 173, "symmetry": "Au", "relative_intensity": null, "raman_active": false, "kinetic_energy": "F 95%", "motion": "bends TiF₆ groups"}, {"frequency_cm-1": 177, "symmetry": "B3g", "relative_intensity": null, "raman_active": true, "kinetic_energy": "F 58%, Na 41%"}, {"frequency_cm-1": 177, "symmetry": "B2g", "relative_intensity": null, "raman_active": true, "kinetic_energy": "F 52%, Na 47%"}, {"frequency_cm-1": 180, "symmetry": "Au", "relative_intensity": null, "raman_active": false, "kinetic_energy": "Na 75%, F 24%"}, {"frequency_cm-1": 181, "symmetry": "B1u (∥ c)", "relative_intensity": 22, "raman_active": false, "kinetic_energy": "Na 78%, F 22%"}, {"frequency_cm-1": 205, "symmetry": "B3u (∥ a)", "relative_intensity": 1, "raman_active": false, "kinetic_energy": "Na 65%, F 29%"}, {"frequency_cm-1": 210, "symmetry": "Ag", "relative_intensity": null, "raman_active": true, "kinetic_energy": "Na 63%, F 36%"}, {"frequency_cm-1": 214, "symmetry": "B2u (∥ b)", "relative_intensity": 8, "raman_active": false, "kinetic_energy": "Na 65%, F 33%"}, {"frequency_cm-1": 214, "symmetry": "B1g", "relative_intensity": null, "raman_active": true, "kinetic_energy": "Na 66%, F 30%"}, {"frequency_cm-1": 236, "symmetry": "B2u (∥ b)", "relative_intensity": 4, "raman_active": false, "kinetic_energy": "Na 69%, F 26%"}, {"frequency_cm-1": 238, "symmetry": "Ag", "relative_intensity": null, "raman_active": true, "kinetic_energy": "Na 63%, F 35%"}, {"frequency_cm-1": 252, "symmetry": "B3u (∥ a)", "relative_intensity": 14, "raman_active": false, "kinetic_energy": "Na 65%, F 34%"}, {"frequency_cm-1": 256, "symmetry": "B1g", "relative_intensity": null, "raman_active": true, "kinetic_energy": "Na 57%, F 42%"}, {"frequency_cm-1": 264, "symmetry": "B1u (∥ c)", "relative_intensity": 0, "raman_active": false, "kinetic_energy": "F 99%", "motion": "bends TiF₆ groups"}, {"frequency_cm-1": 265, "symmetry": "Au", "relative_intensity": null, "raman_active": false, "kinetic_energy": "F 100%", "motion": "bends TiF₆ groups"}, {"frequency_cm-1": 265, "symmetry": "B2g", "relative_intensity": null, "raman_active": true, "kinetic_energy": "F 97%", "motion": "bends TiF₆ groups"}, {"frequency_cm-1": 268, "symmetry": "B1u (∥ c)", "relative_intensity": 0, "raman_active": false, "kinetic_energy": "F 99%", "motion": "bends TiF₆ groups"}, {"frequency_cm-1": 273, "symmetry": "B2u (∥ b)", "relative_intensity": 6, "raman_active": false, "kinetic_energy": "F 72%, Ti 27%", "motion": "bends TiF₆ groups"}, {"frequency_cm-1": 274, "symmetry": "B3g", "relative_intensity": null, "raman_active": true, "kinetic_energy": "F 100%", "motion": "bends TiF₆ groups"}, {"frequency_cm-1": 278, "symmetry": "B1g", "relative_intensity": null, "raman_active": true, "kinetic_energy": "F 62%, Ti 22%, Na 16%", "motion": "bends TiF₆ groups"}, {"frequency_cm-1": 280, "symmetry": "B2g", "relative_intensity": null, "raman_active": true, "kinetic_energy": "F 100%", "motion": "bends TiF₆ groups"}, {"frequency_cm-1": 282, "symmetry": "Au", "relative_intensity": null, "raman_active": false, "kinetic_energy": "F 93%", "motion": "bends TiF₆ groups"}, {"frequency_cm-1": 282, "symmetry": "B3g", "relative_intensity": null, "raman_active": true, "kinetic_energy": "F 100%", "motion": "bends TiF₆ groups"}, {"frequency_cm-1": 283, "symmetry": "Ag", "relative_intensity": null, "raman_active": true, "kinetic_energy": "F 72%, Ti 24%", "motion": "bends TiF₆ groups"}, {"frequency_cm-1": 284, "symmetry": "B3u (∥ a)", "relative_intensity": 0, "raman_active": false, "kinetic_energy": "F 68%, Ti 20%", "motion": "bends TiF₆ groups"}, {"frequency_cm-1": 290, "symmetry": "B1u (∥ c)", "relative_intensity": 6, "raman_active": false, "kinetic_energy": "F 65%, Ti 29%", "motion": "bends TiF₆ groups"}, {"frequency_cm-1": 295, "symmetry": "Au", "relative_intensity": null, "raman_active": false, "kinetic_energy": "F 73%, Ti 20%", "motion": "bends TiF₆ groups"}, {"frequency_cm-1": 301, "symmetry": "B1g", "relative_intensity": null, "raman_active": true, "kinetic_energy": "F 84%", "motion": "bends TiF₆ groups"}, {"frequency_cm-1": 301, "symmetry": "B2g", "relative_intensity": null, "raman_active": true, "kinetic_energy": "F 71%, Ti 20%", "motion": "bends TiF₆ groups"}, {"frequency_cm-1": 304, "symmetry": "B2u (∥ b)", "relative_intensity": 0, "raman_active": false, "kinetic_energy": "F 90%", "motion": "bends TiF₆ groups"}, {"frequency_cm-1": 306, "symmetry": "Ag", "relative_intensity": null, "raman_active": true, "kinetic_energy": "F 87%", "motion": "bends TiF₆ groups"}, {"frequency_cm-1": 307, "symmetry": "B3u (∥ a)", "relative_intensity": 5, "raman_active": false, "kinetic_energy": "F 91%", "motion": "bends TiF₆ groups"}, {"frequency_cm-1": 311, "symmetry": "B3g", "relative_intensity": null, "raman_active": true, "kinetic_energy": "F 75%, Ti 15%", "motion": "bends TiF₆ groups"}, {"frequency_cm-1": 313, "symmetry": "B3u (∥ a)", "relative_intensity": 2, "raman_active": false, "kinetic_energy": "F 70%, Ti 16%", "motion": "bends TiF₆ groups"}, {"frequency_cm-1": 314, "symmetry": "B2u (∥ b)", "relative_intensity": 0, "raman_active": false, "kinetic_energy": "F 57%, Na 24%, Ti 19%", "motion": "bends TiF₆ groups"}, {"frequency_cm-1": 315, "symmetry": "B1g", "relative_intensity": null, "raman_active": true, "kinetic_energy": "F 75%, Ti 21%", "motion": "bends TiF₆ groups"}, {"frequency_cm-1": 327, "symmetry": "Ag", "relative_intensity": null, "raman_active": true, "kinetic_energy": "F 63%, Ti 21%, Na 16%", "motion": "bends TiF₆ groups"}, {"frequency_cm-1": 468, "symmetry": "Ag", "relative_intensity": null, "raman_active": true, "kinetic_energy": "F 97%", "motion": "stretches Ti–F antisymmetrically"}, {"frequency_cm-1": 469, "symmetry": "B2u (∥ b)", "relative_intensity": 5, "raman_active": false, "kinetic_energy": "F 97%", "motion": "stretches Ti–F antisymmetrically"}, {"frequency_cm-1": 473, "symmetry": "B3u (∥ a)", "relative_intensity": 0, "raman_active": false, "kinetic_energy": "F 99%", "motion": "stretches Ti–F antisymmetrically"}, {"frequency_cm-1": 478, "symmetry": "B1g", "relative_intensity": null, "raman_active": true, "kinetic_energy": "F 98%", "motion": "stretches Ti–F antisymmetrically"}, {"frequency_cm-1": 479, "symmetry": "Ag", "relative_intensity": null, "raman_active": true, "kinetic_energy": "F 99%", "motion": "stretches Ti–F antisymmetrically"}, {"frequency_cm-1": 483, "symmetry": "B1g", "relative_intensity": null, "raman_active": true, "kinetic_energy": "F 95%", "motion": "stretches Ti–F antisymmetrically"}, {"frequency_cm-1": 507, "symmetry": "B3u (∥ a)", "relative_intensity": 3, "raman_active": false, "kinetic_energy": "F 97%", "motion": "stretches Ti–F antisymmetrically"}, {"frequency_cm-1": 513, "symmetry": "B2u (∥ b)", "relative_intensity": 0, "raman_active": false, "kinetic_energy": "F 96%", "motion": "stretches Ti–F antisymmetrically"}, {"frequency_cm-1": 543, "symmetry": "B2u (∥ b)", "relative_intensity": 80, "raman_active": false, "kinetic_energy": "F 58%, Ti 42%", "motion": "stretches Ti–F antisymmetrically"}, {"frequency_cm-1": 546, "symmetry": "Ag", "relative_intensity": null, "raman_active": true, "kinetic_energy": "F 57%, Ti 43%", "motion": "stretches Ti–F antisymmetrically"}, {"frequency_cm-1": 549, "symmetry": "B3u (∥ a)", "relative_intensity": 100, "raman_active": false, "kinetic_energy": "F 57%, Ti 43%", "motion": "stretches Ti–F antisymmetrically"}, {"frequency_cm-1": 555, "symmetry": "B1g", "relative_intensity": null, "raman_active": true, "kinetic_energy": "F 55%, Ti 44%", "motion": "stretches Ti–F antisymmetrically"}, {"frequency_cm-1": 566, "symmetry": "B2u (∥ b)", "relative_intensity": 16, "raman_active": false, "kinetic_energy": "F 60%, Ti 40%", "motion": "stretches Ti–F antisymmetrically"}, {"frequency_cm-1": 567, "symmetry": "Ag", "relative_intensity": null, "raman_active": true, "kinetic_energy": "F 56%, Ti 44%", "motion": "stretches Ti–F antisymmetrically"}, {"frequency_cm-1": 570, "symmetry": "B1u (∥ c)", "relative_intensity": 100, "raman_active": false, "kinetic_energy": "F 57%, Ti 43%", "motion": "stretches Ti–F antisymmetrically"}, {"frequency_cm-1": 581, "symmetry": "Au", "relative_intensity": null, "raman_active": false, "kinetic_energy": "F 55%, Ti 44%", "motion": "stretches Ti–F antisymmetrically"}, {"frequency_cm-1": 591, "symmetry": "B1g", "relative_intensity": null, "raman_active": true, "kinetic_energy": "F 60%, Ti 40%", "motion": "stretches Ti–F antisymmetrically"}, {"frequency_cm-1": 595, "symmetry": "B2g", "relative_intensity": null, "raman_active": true, "kinetic_energy": "F 54%, Ti 46%", "motion": "stretches Ti–F antisymmetrically"}, {"frequency_cm-1": 608, "symmetry": "B2u (∥ b)", "relative_intensity": 0, "raman_active": false, "kinetic_energy": "F 98%", "motion": "stretches Ti–F symmetrically"}, {"frequency_cm-1": 610, "symmetry": "B3u (∥ a)", "relative_intensity": 4, "raman_active": false, "kinetic_energy": "F 98%", "motion": "stretches Ti–F symmetrically"}, {"frequency_cm-1": 610, "symmetry": "B1g", "relative_intensity": null, "raman_active": true, "kinetic_energy": "F 97%", "motion": "stretches Ti–F symmetrically"}, {"frequency_cm-1": 612, "symmetry": "Ag", "relative_intensity": null, "raman_active": true, "kinetic_energy": "F 97%", "motion": "stretches Ti–F"}, {"frequency_cm-1": 617, "symmetry": "B3g", "relative_intensity": null, "raman_active": true, "kinetic_energy": "F 51%, Ti 48%", "motion": "stretches Ti–F antisymmetrically"}, {"frequency_cm-1": 628, "symmetry": "B3u (∥ a)", "relative_intensity": 0, "raman_active": false, "kinetic_energy": "F 54%, Ti 45%", "motion": "stretches Ti–F antisymmetrically"}]}, "ground_state": {"method": "r²SCAN", "program": "dft", "energy_above_hull_meV_per_atom": 0, "magnetic_order": "none"}, "notes_on_the_results": {"notes": ["The second strongest line, at 570 cm⁻¹, is 100% as strong as the strongest, so a small error could make them change places.", "The Born charges, as means over directions and each element's atoms, are 1.33 for Cs, 1.18 for Na, 4.26 for Ti and −1.13 for F. A line's dipole needn't follow from the mean Born charges, since their principal values run from −2.11 to −0.65 for F.", "The lowest vibration at Γ, at 20 cm⁻¹, is too near zero to tell whether the crystal would distort."]}, "run_times": {"this_property": ["r²SCAN DFPT Γ-point phonons, permittivity and Born charges with their ground state (36 atoms, 24 k-points, further k-points of its own for the field's response): 80 s on 16 vCPUs (AMD EPYC)."]}}